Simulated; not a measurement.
{"formula": "Ca3Pt3Ga8", "space_group": "Immm", "property": "optical response and colour of a metal", "method": {"name": "r²SCAN", "program": "dft", "known_error": "In our tests on 21 metals, its reflectance near 633 nm missed the measured one by 4 percentage points in the median, but by 19 to 28 in copper, TiN and AuAl₂, and in an earlier test by 38 in VN."}, "notes": ["The spectrum is that of independent particles, without local fields or spin–orbit coupling. The free electrons' damping isn't calculated, but taken as 0.1 eV. The transitions between bands are smeared by 0.1 eV, and their lifetimes, which would smooth peaks and dips, are left out.", "A reflectance is a flat surface's at normal incidence, and the colour is that of its mirror reflection in daylight. They and ε are means over polarisations. The film is free-standing and has that mean ε, and the sunlight is AM1.5G. The sphere is far smaller than the wavelength, and a value for a range is a mean over photon energy. The dip is the lowest clear local minimum from 390 to 750 nm, and its place is only rough.", "The lowest plasmon is taken as the first energy at which ε₁ rises through zero with an ε₂ under 2, or under 5 if that zero is sharp. The strongest peak of energy loss can lie far higher. Over 8 eV ε₁ often grazes zero, so the plasmon can be many eV wide, and another zero could have counted. Its energy hasn't been tested against measurement."], "values": {"unscreened_plasma_energy_of_free_electrons_eV": 4.11, "least_unscreened_plasma_energy_over_polarisations_eV": 3.46, "polarisation_of_plasmon_and_onset": "along a", "lowest_plasmon_eV": 13.9, "interband_onset_eV": null, "reflectance_percent": {"450 nm": 55, "550 nm": 57, "633 nm": 56, "650 nm": 56}, "permittivity_at_633_nm": {"ε1": 1.5, "ε2": 24}, "dip_in_reflectance": {"wavelength_nm": 410, "reflectance_percent": 51}, "interband_ε2": {"0.5 eV": 46, "0.75 eV": 28, "1 eV": 26, "1.25 eV": 25, "1.5 eV": 25, "2 eV": 24, "3 eV": 14, "5 eV": 6.3}, "colour_CIELAB": {"L*": 80, "a*": -1, "b*": 2, "C*": 2}, "sunlight_absorbed_by_an_opaque_piece_percent": 41, "daylight_through_a_10_nm_film_percent": 20, "width_of_hyperbolic_range_eV": 0.0, "absorption_of_a_small_sphere_in_water_um2_per_um3": {"400 to 700 nm": 15, "700 to 1350 nm": 5.1}, "mean_interband_ε2_from_800_to_2500_nm": 28}, "structure": {"cell": {"a": 4.243, "b": 9.863, "c": 12.497}, "sites": [["Ca", "2a", 0, 0, 0], ["Ca", "4i", 0, 0, 0.3286], ["Pt", "2d", 0.5, 0, 0.5], ["Pt", "4h", 0, 0.2407, 0.5], ["Ga", "8l", 0, 0.2845, 0.1219], ["Ga", "8l", 0, 0.3657, 0.3228]], "relaxed_in": "r²SCAN", "starting_structure": "a calculated one from the Alexandria database"}, "ground_state": {"method": "r²SCAN", "program": "dft", "energy_above_hull_meV_per_atom": 58, "magnetic_order": "none"}, "notes_on_the_results": {"notes": ["The free electrons' plasma energy is 4.11 eV (4.6 along a, 4.2 along b and 3.5 along c). The plasmon is given for light polarised along a, where the crystal conducts best. That polarisation's ε₁ first rises through zero at 1.03 eV, but with an ε₂ of 18 that is too damped to count as a plasmon. The lowest zero that is sharp, or has little loss, is the plasmon at 13.90 eV.", "For light polarised along a, the ε₂ of the transitions between bands is already over 1 at 0.3 eV, the lowest energy that is looked at, so no onset is given. A clear window, in which it stays under 1 just above the plasmon, is looked for only where the plasmon lies under 5 eV.", "At 633 nm, by axis, ε is 3.2 + 29i along a, −3.2 + 18i along b and 4.4 + 26i along c.", "The absorption of a small sphere of it in water has no strong, clear peak between 0.5 and 5 eV, but rises to 80 μm² per μm³ by 5 eV. The sphere's plasmon needs ε₁ near −3.5 and a small ε₂.", "From 0.81 eV to 2.37 eV, ε₁ is negative for one polarisation and positive for another. But to count as hyperbolic it has to be larger in size than ε₂ in both, and no such range is 0.05 eV wide. Within that stretch it comes nearest at 1.56 eV, where ε is 9.0 + 23i along a, −9.4 + 23i along b and 8.0 + 29i along c.", "The remaining notes are on the crystal's structure and ground state.", "Another structure of this formula, one from Alexandria in space group C2/m, lies 29 meV per atom below the crystal."]}, "run_times": {"this_property": ["r²SCAN single point with independent-particle optics (14 atoms, 288 k-points, 144-point k-mesh for the optics, 202 bands, k·p interpolation between the k-points): 87 s on 16 vCPUs (Intel Xeon)."]}}